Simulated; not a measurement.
{"formula": "Sr2SnGeSe5", "space_group": "Cmc2_1", "property": "electric field gradients and quadrupole couplings", "method": {"name": "r²SCAN+rVV10", "program": "dft", "known_error": "In our tests on 74 crystals, 83 quadrupole couplings of various elements lay typically 10% from the measured ones, and within 25% four times in five, though small ones can be far off."}, "notes": ["The gradients are for atoms at rest. Vzz is the tensor's principal value of largest size. A coupling is the size of eQVzz/h, for the isotope's tabulated quadrupole moment Q (Stone, IAEA, INDC(NDS)-0833, 2021). A site's number counts its element's sites in the structure's order.", "Spin–orbit coupling is left out, which can move the gradients at and beside Sn. In our tests it moved some heavy elements' by next to nothing, and Bi's in Bi₂Se₃ by over half."], "caution": "Some of these results are doubtful; see the notes after them.", "structure": {"cell": {"a": 4.184, "b": 18.46, "c": 12.707}, "sites": [["Sr", "4a", 0, 0.1191, 0], ["Sr", "4a", 0, 0.124, 0.3503], ["Sn", "4a", 0, 0.2054, 0.6446], ["Ge", "4a", 0, 0.4442, 0.2617], ["Se", "4a", 0, 0.0248, 0.6672], ["Se", "4a", 0, 0.29, 0.9937], ["Se", "4a", 0, 0.3222, 0.3199], ["Se", "4a", 0, 0.3498, 0.6735], ["Se", "4a", 0, 0.4946, 0.9244]], "relaxed_in": "r²SCAN+rVV10", "starting_structure": "a calculated one from the Alexandria database"}, "values": {"sites": {"Sr1": {"Vzz_1e21_V_per_m2": 0.92, "asymmetry": 0.49, "isotope": "87Sr", "quadrupole_coupling_size_MHz": 6.77, "highest_NQR_line_MHz": 1.11}, "Sr2": {"Vzz_1e21_V_per_m2": -3.42, "asymmetry": 0.87, "isotope": "87Sr", "quadrupole_coupling_size_MHz": 25.2, "highest_NQR_line_MHz": 3.93}, "Sn": {"Vzz_1e21_V_per_m2": -7.71, "asymmetry": 0.03}, "Ge": {"Vzz_1e21_V_per_m2": 4.67, "asymmetry": 0.84, "Vzz_axis": "along a", "isotope": "73Ge", "quadrupole_coupling_size_MHz": 22.2, "highest_NQR_line_MHz": 3.47}, "Se1": {"Vzz_1e21_V_per_m2": 36.0, "asymmetry": 0.72}, "Se2": {"Vzz_1e21_V_per_m2": -16.5, "asymmetry": 0.06}, "Se3": {"Vzz_1e21_V_per_m2": 27.9, "asymmetry": 0.17}, "Se4": {"Vzz_1e21_V_per_m2": 18.9, "asymmetry": 0.2}, "Se5": {"Vzz_1e21_V_per_m2": 32.3, "asymmetry": 0.0}}}, "ground_state": {"method": "r²SCAN+rVV10", "program": "dft", "energy_above_hull_meV_per_atom": 25, "magnetic_order": "none"}, "notes_on_the_results": {"notes": ["By Löwdin's projections, Ge's p orbital along the axis of Vzz holds 0.74 electrons, and the two across it 0.75 each on average. These counts move charge from anions to cations, so they compare only between sites with like neighbours, and to about 0.03 electron. In our tests an imbalance of under 0.2 electron followed the gradient poorly.", "At Sr1, Sr2, Sn, Se1, Se2, Se3, Se4 and Se5, a coarser mesh of k-points may change the gradient by up to a quarter, or by 0.04 × 10²¹ V/m² where it is small.", "Where the asymmetry is near 1, Vzz's sign and axis say little."]}, "run_times": {"this_property": ["r²SCAN+rVV10 single point with electric field gradients, 2 runs (18 atoms): 39 s (180 k-points) and 68 s (432 k-points) on 16 vCPUs (AMD EPYC).", "r²SCAN+rVV10 single point (18 atoms, 180 k-points): 74 s on 16 vCPUs (AMD EPYC).", "Together these used 48 vCPU-minutes."]}}